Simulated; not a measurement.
{"material": "amorphous Sn₆₅Zn₂₅Ga₁₀ oxide", "nominal_atomic_percent": {"Ga": 3.7, "O": 62.96, "Sn": 24.07, "Zn": 9.26}, "how_its_cells_were_made": "The learned potential PET-MAD-S 1.6 cooled 6 melts of about 100 atoms (starting temperature 3300 to 3600 K) at 72 to 79 K/ps, with its pressure corrected to DFT's, to 45% of their starting temperature, and then to 300 K in a few ps. VASP, in r²SCAN+rVV10 without spin, then relaxed each glass's atoms and volume at 0 K. Springs kept the hot anions from pairing. So fast a quench leaves more disorder than a real glass has, and the composition may really crystallise or unmix.", "cells": 6, "density": {"method": "The volume that VASP's r²SCAN+rVV10 gave after the learned potential's quench.", "known_error": "It was 4% from the measured density (root mean square) in 45 oxide glasses and dense films.", "g_per_cm3": 6.32}, "thermal_conductivity": {"method": "Calculated by the harmonic theory of Allen and Feldman, in r²SCAN+rVV10 without spin, by our plane-wave PAW DFT code. That relaxed each cell's atoms again at its volume, to 0.003 eV/Å, and found its force constants by perturbation theory, at 500 eV and Γ. They were interpolated to 4×4×4 wavevectors, with the long-ranged forces of the Born charges. A mode's diffusivity sums its couplings to the others by the heat flux, and we gave that sum's delta function a Gaussian's standard deviation of 1 to 1.1 meV, which is four spacings of the lower half of the modes. The modes have Bose–Einstein statistics, and the structure is frozen at every temperature. Anharmonicity, the long free paths of sound waves, any electrons' heat and a film's interfaces are left out.", "known_error": "It usually reads low, and it failed its check on films. For about 55 bulk oxide glasses at room temperature, it gave a median 0.8 of the measured value, and 0.65 to 1.1 for eight in ten. About a quarter of those were measured as diffusivities, which we multiplied by our own heat capacities. For 19 oxide and nitride films the median was 0.8 too, but that range was 0.5 to 1.6, and it predicted the changes between one laboratory's films no better than assuming none. In–Zn and In–Ga–Zn oxides read 0.45 to 0.75, and no oxide of Hf or Zr could be checked. Other temperatures are nearly unchecked, and the cold values can be much lower still, as Si₃N₄'s was at 100 K.", "numerical_tests": "In tests on three to fourteen oxide cells each, other k-points, a higher cutoff or HSE06 moved the value at 300 K by under 2%. Twice the atoms moved Al₂O₃'s by 2%, and SiO₂'s by −1 ± 8%. VASP's force constants, with our own sum, agreed within 3% in two cells.", "at_300_k_w_per_m_k": 0.825, "its_standard_error_over_the_cells": 0.007, "by_cell_at_300_k_w_per_m_k": {"1": 0.821, "2": 0.844, "3": 0.826, "4": 0.82, "5": 0.842, "6": 0.794}, "thermal_diffusivity_at_300_k_mm2_per_s": 0.325, "by_temperature_w_per_m_k": {"100 K": 0.444, "150 K": 0.595, "200 K": 0.7, "250 K": 0.773, "300 K": 0.825, "400 K": 0.888, "500 K": 0.923, "600 K": 0.943}}, "minimum_thermal_conductivity": {"method": "Cahill and Pohl's formula, for comparison, with the speeds of sound from Voigt's averages of VASP's r²SCAN+rVV10 elastic constants. For those a learned potential proposed how the ions follow a strain.", "known_error": "For about 75 oxides and nitrides, the value at 300 K was a median 1.0 times the measured one, and 0.7 to 1.6 for eight in ten. Such cells' Young's moduli average about a fifth under the measured ones, so the speeds are probably a tenth low.", "longitudinal_and_transverse_speeds_km_per_s": [5.31, 2.76], "at_300_k_w_per_m_k": 0.99, "at_high_temperature_w_per_m_k": 1.1}, "thermodynamics": {"method": "Our harmonic sums over the same r²SCAN+rVV10 modes of our DFT code, at constant volume.", "known_error": "They weren't checked against measurements. They leave out anharmonicity, expansion, the glass transition and the configurational entropy.", "heat_capacity_j_per_g_k": {"100 K": 0.171, "150 K": 0.254, "200 K": 0.318, "250 K": 0.366, "300 K": 0.402, "400 K": 0.447, "500 K": 0.472, "600 K": 0.487}, "vibrational_entropy_at_300_k_j_per_k_and_mole_of_atoms": 20.2, "zero_point_energy_mev_per_atom": 66.9}, "vibrations": {"method": "Our sums over the same harmonic r²SCAN+rVV10 modes and Allen–Feldman diffusivities of our DFT code, with the cells pooled. A participation ratio is 1 where all atoms share a mode's energy equally.", "known_error": "They weren't checked against measurements. In four cells of various glasses, VASP's wavenumbers agreed within about 5 cm⁻¹ (root mean square). So small a cell describes the lowest band poorly, and overstates a localised mode's participation ratio.", "columns": ["per cent of the modes", "their mean diffusivity in mm²/s", "per cent of the conductivity at 300 K", "their mean participation ratio at Γ", "per cent of the infrared intensity at Γ, by the Born charges of every cell"], "by_wavenumber_per_cm": {"0 to 50": [1.3, 0.98, 5.3, 0.13, 0.3], "50 to 100": [7.4, 0.491, 14.5, 0.27, 0.9], "100 to 150": [11.0, 0.42, 18.2, 0.31, 1.8], "150 to 200": [9.7, 0.403, 15.0, 0.38, 3.9], "200 to 250": [9.3, 0.335, 11.5, 0.41, 5.4], "250 to 300": [8.0, 0.256, 7.2, 0.39, 8.0], "300 to 350": [6.9, 0.21, 4.8, 0.33, 10.7], "350 to 400": [5.6, 0.205, 3.5, 0.26, 9.9], "400 to 450": [5.5, 0.227, 3.6, 0.26, 10.3], "450 to 500": [6.3, 0.26, 4.4, 0.27, 12.7], "500 to 550": [6.2, 0.266, 4.0, 0.26, 10.8], "550 to 600": [5.6, 0.234, 2.9, 0.22, 8.2], "600 to 650": [4.9, 0.23, 2.3, 0.23, 7.2], "650 to 700": [4.9, 0.2, 1.8, 0.17, 4.3], "700 to 750": [4.1, 0.127, 0.8, 0.13, 3.2], "750 to 800": [2.1, 0.054, 0.2, 0.07, 1.5], "800 to 850": [1.0, 0.025, 0.0, 0.03, 0.9], "850 to 900": [0.1, 0.004, 0.0, 0.01, 0.1], "900 to 950": [0.1, 0.009, 0.0, 0.01, 0.1]}}, "dielectric_response": {"method": "Perturbation theory in r²SCAN+rVV10 by our DFT code, on a shifted 2×2×2 mesh, with the ions' part from the harmonic modes at Γ. One soft mode can dominate that part in a cell, so these are medians over every cell.", "known_error": "These weren't themselves checked against measurements. In 356 oxide cells both constants were a median 2% above those of a method in VASP, whose static constant erred by about 25% against measured oxides. That one was 1.6 to 1.8 times too high for five of nine films with much La or Zr, and only 0.4 to 0.6 of the four highest measured constants, those of Nb₂O₅, SrTa₂O₆, LaLuO₃ and a bismuth borate.", "electronic_dielectric_constant": 4.26, "static_dielectric_constant": 15.2, "mean_born_charges_e": {"Ga": 3.03, "O": -2.07, "Sn": 4.08, "Zn": 2.23}}, "run_times": ["r²SCAN+rVV10 relaxation, perturbation theory with a field and Allen–Feldman sums in our DFT code, 6 runs (100 to 102 atoms): 609 to 736 s each on 16 vCPUs (AMD EPYC)."]}